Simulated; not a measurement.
{"step": "SiI2OC(CH3)(CHC(CH3)(O))* → acac* + SiI2*", "abbreviations": {"acac": "acetylacetonate, C5H7O2"}, "face": "CoSi₂(110)", "about": "Part of a network of reactions for the thermal atomic layer deposition of CoSi2 on itself. The slab was cut from the crystal at rev-vdW-DF2's lattice (a = 5.349 Å), and is 7.6 Å thick, with its lowest 60% of atoms held and Co and Si outermost. In rev-vdW-DF2 its surface energy is 16% above that of the lowest face that was tried, (111), at chemical potentials midway between those of the film's equilibria with its two neighbouring solids. In rev-vdW-DF2's tests of this slab with Cl, CO and an adatom, a finer k-mesh than the energies' moved an energy of adsorption by up to 0.03 eV (1.8%), a wider cell (where the site was the same) by 0.02 eV (1.3%), and more held layers by 0.03 eV (1.8%), where the percentages are of those energies' mean size.", "method": "Plane-wave PAW DFT in our DFT code. rev-vdW-DF2 made the structures and vibrations, from starts that learned potentials proposed, and r²SCAN+rVV10, optB88-vdW and RPBE are single points on those structures. optB88-vdW is close kin to rev-vdW-DF2, so their agreement shows little, and RPBE has no dispersion, so it binds large fragments too weakly. A star marks what is adsorbed. Each fragment is alone in its cell on a clean face, where a film that grows is crowded and rough. Energies are electronic, with no zero-point energy unless they say so. The slab is Co40Si80, with its lowest 72 atoms held, in a cell of 1.62 nm² by 25 Å, with a dipole correction. Its k-mesh is 2×2 shifted for structures and 2×2 shifted for energies, which are extrapolated from a Gaussian smearing of 0.2 eV. Each energy had a search for lower electronic states. rev-vdW-DF2's also tested for a magnet, and the other methods have spin only where it found one. Wavenumbers are with the slab held still, so by the reduced mass the stretch of a bond to one of its atoms is too low, by up to about half where that atom is much the lighter. Reactants and products are each at their lowest found, and apart, from runs that aren't among those timed here. Atoms count as bonded within 1.22 times the sum of their covalent radii plus 0.1 Å, and hollows of different stacking aren't told apart.", "search": "The learned potential PET-MAD began 18 scans and 40 guesses with the bonds half made, and refined the lowest, which it also tried at 24 other places. Another learned potential climbed from 32 copies of the lowest tops. DFT tried 3 of the lowest paths, and a lower one may exist. Moves between sites and conformers are taken to be faster than the step. One calculator jumped between all these structures, which is the likely cause of any warning on its trajectory's energy.", "known_errors": ["Against 15 barriers of small molecules on Ru, Rh, Ir and NiAl, derived from measurements (three are those of functionals that match molecular beams, one of them RPBE), the mean absolute error was 0.41 eV (46% of the mean size) in rev-vdW-DF2, 0.50 (55%) in r²SCAN+rVV10, 0.35 (39%) in optB88-vdW and 0.16 (18%) in RPBE. On average rev-vdW-DF2 put the 7 from the gas 0.56 eV (77%) too low, the 5 splittings on the surface 0.29 eV (31%) too low and the 3 recombinations 0.28 eV (22%) too high. In rev-vdW-DF2, 29 differences between them of over 0.2 eV (0.87 on average) were 58% off, and 86% had the right sign. So rev-vdW-DF2 missed our pass mark (0.2 eV and 25%, with differences under 50% off and 85% right in sign). RPBE met it. Trends between faces are barely tested. No measured case had a halogen, a precursor or a large ligand, or was on Mo or a silicide.", "A random 162 steps were searched again on PET-MAD alone, about three times as hard and from another seed. In rev-vdW-DF2 its top was over 0.1 eV lower (about 14% of a typical barrier) in 24, and that much higher in 11. Only 10 of the lower ones were converged saddles that lead to the products, and those were at most 0.5 eV lower.", "As a test of the program alone, VASP made r²SCAN+rVV10 single points on the same structures for 1099 steps of smaller fragments without spin. Its barriers differed from our DFT code's by a mean 0.004 eV (0.6% of their mean size), and by at most 0.03."], "outcome": "The top is a saddle that was converged on DFT's forces, with a negative curvature along its mode. DFT relaxations from its two sides gave the structures before and after it. Those could stop at 0.05 eV/Å, so either may be a shelf and no true minimum.", "top_above_the_reactants_eV": {"rev-vdW-DF2": 0.41, "r²SCAN+rVV10": 0.51, "optB88-vdW": 0.41, "RPBE": 0.4, "range": "0.11 eV, 25% of their mean size (0.10 eV without RPBE)"}, "reaction_energy_eV": {"rev-vdW-DF2": 0.04, "r²SCAN+rVV10": 0.17, "optB88-vdW": 0.07, "RPBE": -0.04, "range": "0.21 eV, of values near zero (0.13 eV without RPBE)", "signs": "differ, but only by RPBE's"}, "rates": {"about": "By transition-state theory, at kT/h over the highest in free energy of the top and the two sides, with no tunnelling, diffusion or count of equivalent paths. Where two fragments meet, a constant is per site, and is to be multiplied by both coverages. The adsorbate's atoms vibrate harmonically on a rigid slab, with imaginary modes and those under 50 cm⁻¹ raised to that, which understates the entropy of what is loosely bound.", "°C": [200, 300, 400], "forward": {"rev-vdW-DF2_zero_point_change_to_the_top_eV": -0.02, "rev-vdW-DF2_prefactor_over_the_top_at_300_°C_per_s": "1.3e+12", "log10_rate_constant_per_s": {"rev-vdW-DF2": [7.9, 8.7, 9.2], "r²SCAN+rVV10": [6.9, 7.8, 8.4], "optB88-vdW": [7.9, 8.6, 9.2], "RPBE": [8.0, 8.8, 9.3], "range": [1.1, 1.0, 0.9], "range_without_RPBE": [1.0, 0.9, 0.8]}}, "backward": {"rev-vdW-DF2_zero_point_change_to_the_top_eV": -0.01, "rev-vdW-DF2_prefactor_over_the_top_at_300_°C_per_s": "6.7e+11", "log10_rate_constant_per_s": {"rev-vdW-DF2": [8.0, 8.7, 9.2], "r²SCAN+rVV10": [8.3, 8.9, 9.3], "optB88-vdW": [8.3, 8.9, 9.3], "RPBE": [7.3, 8.1, 8.6], "range": [1.0, 0.8, 0.7], "range_without_RPBE": [0.3, 0.2, 0.1]}}}, "in_rev-vdW-DF2": {"apart": {"SiI2OC(CH3)(CHC(CH3)(O))*": "C to 1 Co (×2); O to 1 Si; C to 1 Si; Si to 1 Co and 1 Si; I to 1 Co", "acac*": "C to 1 Si; O to 1 Si (×2); C to 1 Co (×2)", "SiI2*": "I to 1 Co (×2); Si to 1 Co and 2 Si"}, "along_the_path": {"before": {"eV_against_the_top_on_the_structures_mesh": -0.38, "parting_O14–Si15_Å": 1.79, "bonded": "C to 1 Co (×2); O to 1 Si (×2); C to 1 Si; Si to 1 Co and 1 Si; I to 1 Co"}, "top": {"eV_against_the_top_on_the_structures_mesh": 0.0, "parting_O14–Si15_Å": 2.73, "bonded": "C to 1 Co (×2); O to 1 Si (×2); C to 1 Si; Si to 1 Co and 2 Si; I to 1 Co"}, "after": {"eV_against_the_top_on_the_structures_mesh": -0.08, "parting_O14–Si15_Å": 3.27, "bonded": "C to 1 Co (×2); O to 1 Si (×2); C to 1 Si; Si to 1 Co and 1 Si; I to 1 Co"}}, "at_the_top": {"bonds_to_the_slab_Å": {"C5–Co(s)": [2.12], "O6–Si(s)": [1.72], "C7–Co(s)": [2.12], "C9–Si(s)": [1.92], "O14–Si(s)": [1.74], "Si15–Co(s)": [2.13], "Si15–Si(s)": [2.83, 2.89], "I17–Co(s)": [2.65]}, "own_bonds_Å": {"C1–C5": 1.5, "C5–O6": 1.41, "C5–C7": 1.42, "C7–C9": 1.52, "C9–C10": 1.52, "C9–O14": 1.45, "Si15–I16": 2.48, "Si15–I17": 2.67}, "bader_charge_e": -2.05, "bader_charges_e": {"C1": 0.04, "C5": 0.38, "O6": -1.29, "C7": -0.13, "C9": -0.11, "C10": 0.02, "O14": -1.29, "Si15": 0.89, "I16": -0.42, "I17": -0.27}, "work_function_eV": {"clean": 5.1, "with_it": 4.68}, "d_band_centre_of_the_bonded_atoms_when_clean_eV": -1.16, "largest_move_of_a_slab_atom_Å": 0.32, "wavenumbers_cm-1": "11i 31 47 69 94 105 122 125 135 159 176 185 224 257 257 262 299 322 373 421 427 450 492 590 599 642 796 812 865 904 986 1008 1026 1071 1112 1137 1216 1345 1353 1388 1414 1420 1426 1439 2919 2920 2983 2994 3010 3022 3033", "structure_Å": "C1 0.00 0.00 3.00; H2 -0.99 -0.44 3.16; H3 0.69 -0.78 2.66; H4 0.38 0.40 3.96; C5 -0.06 1.13 2.01; O6 1.24 1.60 1.70; C7 -1.20 1.97 1.94; H8 -2.08 1.62 2.50; C9 -1.21 3.46 1.63; C10 -0.47 4.30 2.66; H11 -0.98 4.22 3.63; H12 0.57 3.95 2.78; H13 -0.45 5.35 2.35; O14 -2.56 3.93 1.47; Si15 -5.04 4.88 2.11; I16 -5.98 4.19 4.29; I17 -3.56 7.02 2.68; Co(s) -0.97 0.92 0.10; Si(s) 1.30 1.91 0.01; Si(s) -0.60 3.37 -0.19; Si(s) -3.00 4.85 0.06; Co(s) -5.28 4.34 0.05; Si(s) -5.26 6.64 -0.10; Co(s) -3.02 7.25 0.10"}}, "notes": ["Whatever has over nine atoms other than H is in a wider cell than the rest. Each energy is taken against its own cell's clean slab."], "run_times": ["a search for a fragment's poses with the learned potential PET-MAD (137 atoms): 2,239 s on 16 vCPUs (AMD EPYC).", "a search for a step's saddles with the learned potential PET-MAD (137 atoms): 2,144 s on 16 vCPUs (AMD EPYC).", "rev-vdW-DF2 search for a saddle and its ends in our DFT code, with the learned potential PET-MAD choosing the steps, 2 runs (137 atoms): 1,255 to 2,343 s each on 16 vCPUs (AMD EPYC, Intel Xeon).", "rev-vdW-DF2 relaxation of a slab in our DFT code (120 atoms): 55 s on 16 vCPUs (AMD EPYC).", "rev-vdW-DF2 single point on a slab in our DFT code, with a search for lower electronic states, 3 runs (120 to 137 atoms): 35 to 497 s each on 16 vCPUs (AMD EPYC).", "r²SCAN+rVV10 single point on a slab in our DFT code, with a search for lower electronic states, 2 runs (120 to 137 atoms): 216 to 339 s each on 16 vCPUs (AMD EPYC, Intel Xeon).", "optB88-vdW single point on a slab in our DFT code, with a search for lower electronic states, 2 runs (120 to 137 atoms): 44 to 55 s each on 16 vCPUs (AMD EPYC).", "RPBE single point on a slab in our DFT code, with a search for lower electronic states, 2 runs (120 to 137 atoms): 92 to 106 s each on 16 vCPUs (Intel Xeon).", "searches for saddles and their ends with a learned potential, and not DFT (137 atoms): 35 s on one shared H100.", "rev-vdW-DF2 force constants of an adsorbate by finite differences in our DFT code, 3 runs (137 atoms): 1,000 to 1,075 s each on 16 vCPUs (AMD EPYC, Intel Xeon)."]}